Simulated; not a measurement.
{"property": "hyperfine couplings of a paramagnetic defect, as ESR and ENDOR would see them", "host": "cubic BN", "formula": "BN", "defect": "Be on a site of B next to a vacancy of B", "symbol": "Be_B–v_B", "charge": 0, "spin_S": "1", "method": "Every coupling is calculated by DFT, and not measured, in the plane-wave PAW program VASP 6.6.1 (a patched build), with the tensors as in Szász, Hornos, Marsman and Gali (Phys. Rev. B 88, 075202). Each is under its method's name: the screened hybrid HSE06; DD-PBE0, an unscreened hybrid with a share of 1/ε∞ = 0.224 of exact exchange (with ε∞ from r²SCAN in our DFT code); the meta-GGA r²SCAN; or the GGA PBEsol. With less exact exchange a trapped carrier tends to spread further. The cell has 216 sites, on r²SCAN's lattice from our DFT code, with the Γ point alone, a cutoff of 400 eV and the PAW files B, Be_sv and N. The starting structure and the spin came from an earlier search over sites, shapes and spins, in r²SCAN and HSE06 in our DFT code. HSE06 relaxed it at that spin, aiming at forces under 0.05 eV/Å. Each method was then made self-consistent at that one structure and spin, from HSE06's orbitals. The contact term includes VASP's perturbative term for the core's polarisation at B and N, which VASP finds with a GGA's potential in every method. No zero-field splitting is given, since this method can't give one for spins on heavier atoms or on separate anions. The calculation is scalar-relativistic, with no spin–orbit coupling, and so has no g shift and no orbital term. It has no vibrations either. Nuclear spins, moments and abundances are from EasySpin's table, after Stone (IAEA INDC(NDS)-0658 and 0650).", "lab_check": "For nuclei other than transition-metal guests' own, the method passed its check against 73 measured couplings of 45 centres: HSE06's median error in a coupling's size was 7%, with 65 within 30%. DD-PBE0's was 7%, r²SCAN's 10% and PBEsol's 19%. HSE06's median error in 16 measured quadrupole couplings' sizes was 8%, and 58 of 71 centres had the point group of their source's model. Signs weren't checked, and many of the measured values were read from abstracts or from others' tables. Another 8 measured centres have no finished calculation.", "known_error": "In tests in HSE06 on a few centres, the largest coupling of the atom with the most spin changed by up to 7% in a cell twice as large (5 centres, in SiC, AlN, Si₃N₄ and HfO₂), by up to 3% with a higher cutoff and finer grids (9 centres), and by under 1% when relaxed further (10). In the first two of those tests, weaker couplings changed by up to 11% and 6%. All of those were at the Γ point. For five more centres in smaller cells of InGaZnO₄, In₂O₃ and ZnO, three of them at a mean-value point, the higher cutoff and finer grids changed none by over 4%. In narrower gaps the spin reaches further, and the errors are larger: for Se⁺ in Si, in PBEsol, 512 sites on a mesh changed the nearest Si's coupling by about 20%, and a weaker one by over a factor of two. Each PAW file was tested on a few small radicals or free ions, against all-electron X2C in PySCF in the same functional, with the coupling's operator by our own code. Each isotope below has VASP's error in a for the worst test with s-like spin, and for the worst with pure p or d spin, whose a comes from polarisation alone, where there was such a test. Those errors are percentages of the all-electron HSE06 value, and a positive one lies on the side away from zero. With p or d spin, much of r²SCAN's and PBEsol's difference from HSE06 in a is this error in the core's treatment, so b and the atoms' spins compare the functionals more fairly. The field gradients weren't tested in that way. Quadrupole couplings of B, Zn, Ga, Ge and In may be somewhat off. Searching 61 defects again, with three times the random moves, found a lower state at 7 of their 183 stable charges (4%).", "definitions": "Couplings are for H = S·A·I, with the state's whole spin S, and include the sign of the isotope's magnetic moment. The isotropic part a is the contact term. The axial part b is half of the dipolar principal value of largest size, so an axial tensor has a + 2b along its axis and a − b across it. At g = 2, 28.0 MHz splits a line by 1 mT. Vzz is the electric field gradient's principal value of largest size, and η is |Vxx − Vyy|/|Vzz|. In the methods other than HSE06, b and Vzz are from the principal values whose axes lie nearest to HSE06's. An atom's spin is the net spin, in electrons, of all the space that is nearer to it than to any other atom, so a vacancy's is shared among its neighbours. The parts by angular momentum are those within its PAW sphere, which misses much of a diffuse orbital and can take in some of a neighbour's. Places are in Å from the defect's middle. They and the axes are in the Cartesian frame of the primitive cell below. A small v is a vacancy.", "notes": ["Another state, with Sz = 0, was relaxed too, and in HSE06 lies 0.06 eV above this one. That one has opposed spins, and so is a mixture of spin states, whose own energies usually lie further apart.", "In HSE06 the opposed spins add to -0.66, with up to -0.55 on one atom. If that is a further unpaired electron, and not just polarisation, one determinant isn't a pure spin state, and these couplings lack the projection on to one, which can change them by a third or more.", "The quadrupole coupling of Be may be somewhat too large, through its PAW file.", "In r²SCAN the a of Be is a little rough. "], "structure_in_HSE06": {"in_words": "One Be lies on a 4-fold site of B, with 4 N at 1.63 to 1.68 Å. A 4-fold site of B is empty, 2.54 Å from the Be.", "atoms_as_element_x_y_z_spin": ["Be -0.90 0.90 0.02 0.00", "N -1.87 -0.05 0.94 0.00", "N 0.05 1.87 0.94 0.00", "N -0.04 0.04 -1.07 -0.55", "N -1.85 1.85 -0.98 -0.04", "N 1.89 -1.89 -1.04 0.68", "N 1.90 0.12 0.99 0.72", "N -0.12 -1.90 0.99 0.72"]}, "spin_on_all_atoms_by_element": {"HSE06": {"B": -0.03, "Be": 0.0, "N": 2.04}, "DD-PBE0": {"B": -0.03, "Be": 0.0, "N": 2.03}, "r²SCAN": {"B": -0.06, "Be": 0.0, "N": 2.06}, "PBEsol": {"B": 0.03, "Be": 0.0, "N": 1.97}}, "isotopes": {"⁹Be": {"I": "3/2", "γ/2π_MHz/T": -5.983, "Q_barn": 0.0529, "natural_abundance_percent": 100.0, "tests_on_radicals": {"with s-like spin": {"all_electron_a_in_HSE06_MHz": -180, "VASP's_error_percent": {"HSE06": 0, "r²SCAN": -8, "PBEsol": 1}}, "VASP's_error_in_b_in_HSE06_percent": -4}}, "¹⁴N": {"I": "1", "γ/2π_MHz/T": 3.078, "Q_barn": 0.02044, "natural_abundance_percent": 99.632, "tests_on_radicals": {"with s-like spin": {"all_electron_a_in_HSE06_MHz": 127, "VASP's_error_percent": {"HSE06": 2, "r²SCAN": 13, "PBEsol": 5}}, "with pure p spin": {"all_electron_a_in_HSE06_MHz": 26.2, "VASP's_error_percent": {"HSE06": 6, "r²SCAN": 67, "PBEsol": 22}}, "VASP's_error_in_b_in_HSE06_percent": 3}}, "¹¹B": {"I": "3/2", "γ/2π_MHz/T": 13.663, "Q_barn": 0.04059, "natural_abundance_percent": 80.1, "tests_on_radicals": {"with s-like spin": {"all_electron_a_in_HSE06_MHz": 375, "VASP's_error_percent": {"HSE06": 1, "r²SCAN": 2, "PBEsol": 4}}, "with pure p spin": {"all_electron_a_in_HSE06_MHz": -22.0, "VASP's_error_percent": {"HSE06": 99, "r²SCAN": -81, "PBEsol": 5}}, "VASP's_error_in_b_in_HSE06_percent": 2}}}, "about_the_shells": "No symmetry was imposed on the runs. The approximate point group has those of the crystal's operations that keep the nearby atoms within 0.07 Å (0.2 Å in a flexible network, if its bonds match), and the main spins and their couplings within 15%, in HSE06 or on a mesh if one was run. Spins and tensors are averaged over it, since the supercell and its k-point often have less symmetry than the defect. Where they split like nuclei by more than that, the group found is too low. A shell is the nuclei of one element that lie about as far from the defect's middle and whose principal values match within about 5% of the largest, by symmetry or by chance. Its values are their mean, and its place, neighbours and axis are those of one of them. Only the defect's own atoms, those with the most spin and the most strongly coupled are given, and none that lies nearly as close to the defect's image in the next cell. The values are for one frozen structure, whose spin can be gathered on fewer atoms than ESR finds. A real centre that hops or tunnels between like distortions shows their average, and one on another of the host's sites may differ.", "approximate_point_group": "Cs", "shells": [{"nucleus": "⁹Be", "count": 1, "role": "the defect's own", "place_Å": "-0.90 0.90 0.02", "from_the_nearest_atom_with_the_most_spin_Å": 3.06, "neighbours": "4 N at 1.63 to 1.68 Å", "spin_on_each_atom": {"HSE06": -0.002, "DD-PBE0": -0.002, "r²SCAN": 0.0, "PBEsol": -0.002}, "spin_in_its_sphere_in_HSE06": {"s": 0.002, "p": 0.003}, "isotropic_a_MHz": {"HSE06": -1.26, "DD-PBE0": -1.2, "r²SCAN": -1.23, "PBEsol": -0.1}, "axial_b_MHz": {"HSE06": 0.62, "DD-PBE0": 0.6, "r²SCAN": 0.52, "PBEsol": 0.12}, "principal_values_in_HSE06_MHz": [-2.02, -1.74, -0.01], "axis_of_b_in_HSE06": "-0.39 0.39 0.83", "quadrupole_coupling_eQVzz/h_MHz": {"HSE06": 0.36, "DD-PBE0": 0.37, "r²SCAN": 0.38, "PBEsol": 0.45}, "η_in_HSE06": 0.63}, {"nucleus": "¹⁴N", "count": 2, "role": "the one with the most spin in HSE06", "place_Å": "-0.12 -1.90 0.99", "neighbours": "3 B at 1.53 to 1.54 Å", "spin_on_each_atom": {"HSE06": 0.717, "DD-PBE0": 0.707, "r²SCAN": 0.668, "PBEsol": 0.56}, "spin_in_its_sphere_in_HSE06": {"s": 0.024, "p": 0.5}, "isotropic_a_MHz": {"HSE06": 20.5, "DD-PBE0": 19.7, "r²SCAN": 29.3, "PBEsol": 14.5}, "core's_part_of_a_in_HSE06_MHz": -18.7, "axial_b_MHz": {"HSE06": 18.6, "DD-PBE0": 18.4, "r²SCAN": 17.6, "PBEsol": 14.6}, "principal_values_in_HSE06_MHz": [57.7, 1.95, 1.72], "axis_of_b_in_HSE06": "0.56 0.59 -0.58", "quadrupole_coupling_eQVzz/h_MHz": {"HSE06": 3.4, "DD-PBE0": 3.32, "r²SCAN": 2.9, "PBEsol": 1.96}, "η_in_HSE06": 0.05}, {"nucleus": "¹⁴N", "count": 1, "place_Å": "1.89 -1.89 -1.04", "from_the_nearest_atom_with_the_most_spin_Å": 2.85, "neighbours": "3 B at 1.53 to 1.54 Å", "spin_on_each_atom": {"HSE06": 0.678, "DD-PBE0": 0.665, "r²SCAN": 0.609, "PBEsol": 0.418}, "spin_in_its_sphere_in_HSE06": {"s": 0.023, "p": 0.475}, "isotropic_a_MHz": {"HSE06": 20.2, "DD-PBE0": 19.5, "r²SCAN": 27.4, "PBEsol": 12.3}, "core's_part_of_a_in_HSE06_MHz": -17.7, "axial_b_MHz": {"HSE06": 17.7, "DD-PBE0": 17.4, "r²SCAN": 16.2, "PBEsol": 11.0}, "principal_values_in_HSE06_MHz": [55.5, 2.63, 2.39], "axis_of_b_in_HSE06": "0.59 -0.59 -0.56", "quadrupole_coupling_eQVzz/h_MHz": {"HSE06": 3.35, "DD-PBE0": 3.27, "r²SCAN": 2.8, "PBEsol": 2.07}, "η_in_HSE06": 0.03}, {"nucleus": "¹⁴N", "count": 1, "place_Å": "-0.04 0.04 -1.07", "from_the_nearest_atom_with_the_most_spin_Å": 2.83, "neighbours": "2 B at 1.50 Å and 1 Be at 1.64 Å", "spin_on_each_atom": {"HSE06": -0.551, "DD-PBE0": -0.53, "r²SCAN": -0.462, "PBEsol": -0.041}, "spin_in_its_sphere_in_HSE06": {"s": -0.013, "p": -0.373}, "isotropic_a_MHz": {"HSE06": -8.08, "DD-PBE0": -7.57, "r²SCAN": -15.3, "PBEsol": 1.84}, "core's_part_of_a_in_HSE06_MHz": 13.6, "axial_b_MHz": {"HSE06": -14.3, "DD-PBE0": -13.8, "r²SCAN": -12.4, "PBEsol": -2.04}, "principal_values_in_HSE06_MHz": [-36.6, 6.61, 5.78], "axis_of_b_in_HSE06": "-0.64 0.64 -0.42", "quadrupole_coupling_eQVzz/h_MHz": {"HSE06": 6.39, "DD-PBE0": 6.39, "r²SCAN": 6.06, "PBEsol": 5.46}, "η_in_HSE06": 0.44}, {"nucleus": "¹¹B", "count": 2, "place_Å": "2.70 -0.90 1.79", "from_the_nearest_atom_with_the_most_spin_Å": 1.53, "neighbours": "4 N at 1.53 to 1.58 Å", "spin_on_each_atom": {"HSE06": -0.005, "DD-PBE0": -0.005, "r²SCAN": -0.008, "PBEsol": -0.001}, "spin_in_its_sphere_in_HSE06": {"s": -0.004, "p": -0.012}, "isotropic_a_MHz": {"HSE06": -10.7, "DD-PBE0": -10.4, "r²SCAN": -11.9, "PBEsol": -6.83}, "core's_part_of_a_in_HSE06_MHz": 0.9, "axial_b_MHz": {"HSE06": 1.48, "DD-PBE0": 1.46, "r²SCAN": 1.33, "PBEsol": 1.12}, "principal_values_in_HSE06_MHz": [-12.7, -11.5, -7.72], "axis_of_b_in_HSE06": "0.58 -0.58 0.57", "quadrupole_coupling_eQVzz/h_MHz": {"HSE06": 0.29, "DD-PBE0": 0.3, "r²SCAN": 0.33, "PBEsol": 0.33}, "η_in_HSE06": 0.37}, {"nucleus": "¹¹B", "count": 2, "place_Å": "-0.92 -2.71 -0.03", "from_the_nearest_atom_with_the_most_spin_Å": 1.53, "neighbours": "4 N at 1.53 to 1.58 Å", "spin_on_each_atom": {"HSE06": -0.006, "DD-PBE0": -0.006, "r²SCAN": -0.008, "PBEsol": 0.0}, "spin_in_its_sphere_in_HSE06": {"s": -0.004, "p": -0.013}, "isotropic_a_MHz": {"HSE06": -10.3, "DD-PBE0": -9.98, "r²SCAN": -11.4, "PBEsol": -6.63}, "core's_part_of_a_in_HSE06_MHz": 1.04, "axial_b_MHz": {"HSE06": 1.64, "DD-PBE0": 1.62, "r²SCAN": 1.48, "PBEsol": 1.3}, "principal_values_in_HSE06_MHz": [-12.5, -11.3, -6.99], "axis_of_b_in_HSE06": "0.59 0.50 0.64", "quadrupole_coupling_eQVzz/h_MHz": {"HSE06": 0.3, "DD-PBE0": 0.3, "r²SCAN": 0.33, "PBEsol": 0.34}, "η_in_HSE06": 0.69}, {"nucleus": "¹¹B", "count": 2, "place_Å": "-0.94 -0.89 1.80", "from_the_nearest_atom_with_the_most_spin_Å": 1.54, "neighbours": "4 N at 1.51 to 1.58 Å", "spin_on_each_atom": {"HSE06": -0.006, "DD-PBE0": -0.006, "r²SCAN": -0.008, "PBEsol": 0.0}, "spin_in_its_sphere_in_HSE06": {"s": -0.004, "p": -0.013}, "isotropic_a_MHz": {"HSE06": -9.81, "DD-PBE0": -9.54, "r²SCAN": -11.0, "PBEsol": -6.32}, "core's_part_of_a_in_HSE06_MHz": 1.02, "axial_b_MHz": {"HSE06": 1.57, "DD-PBE0": 1.55, "r²SCAN": 1.41, "PBEsol": 1.25}, "principal_values_in_HSE06_MHz": [-12.0, -10.8, -6.67], "axis_of_b_in_HSE06": "-0.61 0.61 0.51", "quadrupole_coupling_eQVzz/h_MHz": {"HSE06": -0.66, "DD-PBE0": -0.66, "r²SCAN": -0.65, "PBEsol": -0.58}, "η_in_HSE06": 0.55}, {"nucleus": "¹¹B", "count": 1, "place_Å": "2.70 -2.70 -0.01", "from_the_nearest_atom_with_the_most_spin_Å": 3.1, "neighbours": "4 N at 1.54 to 1.58 Å", "spin_on_each_atom": {"HSE06": -0.005, "DD-PBE0": -0.005, "r²SCAN": -0.008, "PBEsol": -0.002}, "spin_in_its_sphere_in_HSE06": {"s": -0.004, "p": -0.011}, "isotropic_a_MHz": {"HSE06": -10.0, "DD-PBE0": -9.73, "r²SCAN": -10.8, "PBEsol": -5.07}, "core's_part_of_a_in_HSE06_MHz": 0.81, "axial_b_MHz": {"HSE06": 1.36, "DD-PBE0": 1.34, "r²SCAN": 1.19, "PBEsol": 0.8}, "principal_values_in_HSE06_MHz": [-12.0, -10.8, -7.3], "axis_of_b_in_HSE06": "-0.59 0.59 -0.54", "quadrupole_coupling_eQVzz/h_MHz": {"HSE06": 0.35, "DD-PBE0": 0.35, "r²SCAN": 0.37, "PBEsol": 0.36}, "η_in_HSE06": 0.04}], "agreement_between_methods": {"about": "Each is against HSE06. The overlap is 1 − Σ|s − s′|/Σ(|s| + |s′|) over all atoms, and is 1 where their spins are the same. The counts and the mean are over the shells above that have a principal value of 5 MHz or more in HSE06, and the mean is of the changes' sizes, in the principal value whose axis lies nearest to that of HSE06's largest. DD-PBE0 has nearly HSE06's share of exact exchange in this host, so their agreement is little test.", "DD-PBE0": {"overlap_of_the_atoms'_spins": 0.99, "shells_with_the_same_sign_of_a": "7 of 7", "same_strongest_shell": true, "mean_change_in_the_largest_principal_value_percent": 3}, "r²SCAN": {"overlap_of_the_atoms'_spins": 0.94, "shells_with_the_same_sign_of_a": "7 of 7", "same_strongest_shell": true, "mean_change_in_the_largest_principal_value_percent": 8}, "PBEsol": {"overlap_of_the_atoms'_spins": 0.77, "shells_with_the_same_sign_of_a": "6 of 7", "same_strongest_shell": true, "mean_change_in_the_largest_principal_value_percent": 43}}, "host_crystal": {"space_group": "F-43m", "primitive_cell_Å": ["1.8049 -1.8049 0.0000", "-1.8049 0.0000 -1.8049", "1.8049 1.8049 0.0000"], "supercell_matrix": [[-3, 0, 3], [-3, 0, -3], [-3, -6, -3]], "nearest_image_Å": 10.8}, "run_times": ["a rough start in PBEsol or PBEsol+U, an HSE06 relaxation, and the couplings in HSE06 and then in the three other methods, in VASP (215 atoms): 5,652 s on 16 vCPUs (Intel Xeon).", "a rough start in PBEsol or PBEsol+U and an HSE06 relaxation of the other state, in VASP (215 atoms): 2,582 s on 16 vCPUs (Intel Xeon)."]}